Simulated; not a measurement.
{"formula": "YPd12In3", "space_group": "P4/mmm", "property": "Bader charges", "method": {"name": "r²SCAN, with Bader's analysis of the density", "program": "our DFT code", "known_error": "In our tests on over 100 crystals, our DFT code's and VASP's mean charges of an element differed by 0.01 e in the median, and by about 0.3 e at most, in perchlorates, where our DFT code's match a calculation with all the electrons."}, "notes": ["Sites are numbered by element in the order of the structure's list, and are given only where an element's atoms differ by 0.05 e or more.", "A Bader charge is not an oxidation state: in a salt it's usually smaller, and in an alloy it also counts how the atoms share the space.", "Our own script averages the atoms' charges, and gives any maximum of the density on a bond between two like atoms of a non-metal or metalloid to those atoms.", "Electrons between the atoms, as in an electride, count as an atom's unless the density has a maximum there."], "values": {"mean_charges_e": {"Y": 1.73, "Pd": -0.36, "In": 0.85}, "charges_of_unlike_sites_e": {"Pd1": -0.58, "Pd2": -0.27, "Pd3": -0.28, "Pd4": -0.43, "Pd5": -0.29}, "mean_basin_volumes_Å3": {"Y": 13.1, "Pd": 17.0, "In": 14.7}}, "structure": {"cell": {"a": 4.035, "c": 16.011}, "sites": [["Y", "1a", 0, 0, 0], ["Pd", "1c", 0.5, 0.5, 0], ["Pd", "1d", 0.5, 0.5, 0.5], ["Pd", "2h", 0.5, 0.5, 0.2525], ["Pd", "4i", 0, 0.5, 0.1306], ["Pd", "4i", 0, 0.5, 0.3769], ["In", "1b", 0, 0, 0.5], ["In", "2g", 0, 0, 0.2549]], "relaxed_in": "r²SCAN", "starting_structure": "a calculated one from the Alexandria database"}, "ground_state": {"method": "r²SCAN", "program": "our DFT code", "energy_above_hull_meV_per_atom": 23, "magnetic_order": "none"}, "run_times": {"this_property": ["Our DFT code, r²SCAN single point with Bader charges (16 atoms, 864 k-points): 48 s on 16 vCPUs (Intel Xeon)."]}}